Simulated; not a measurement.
{"formula": "GeV2O4F2", "space_group": "Pnma", "property": "electric field gradients and quadrupole couplings", "method": {"name": "r²SCAN+U (U = 1 eV on V)", "program": "dft", "known_error": "In our tests on 74 crystals, none a known magnet or with a U, 83 quadrupole couplings lay typically 10% from the measured ones, but small ones can be far off, and in four salts with nearly degenerate d orbitals Fe's Mössbauer splittings were mostly 1.6 to 3 times too large."}, "notes": ["The gradients are for atoms at rest. Vzz is the tensor's principal value of largest size. A coupling is the size of eQVzz/h, for the isotope's tabulated quadrupole moment Q (Stone, IAEA, INDC(NDS)-0833, 2021). A site's number counts its element's sites in the structure's order.", "The gradients are those of the magnetic state, whose order, uneven filling of the orbitals or slight distortion can give a site a gradient or an asymmetry that the structure's symmetry forbids. Where it makes a site's atoms differ, the largest is given. An NQR line leaves out the hyperfine field of that order, which would split it.", "The remaining notes are on the crystal's structure and ground state.", "In our tests on oxides, the gap in r²SCAN with a U missed measured ones by 0.5 eV on average, and was about as often too wide as too narrow.", "r²SCAN+U can choose the wrong magnetic order, or give one to a crystal that really has none."], "caution": "The crystal's structure or ground state is in some doubt; see the notes after the results.", "structure": {"cell": {"a": 9.4, "b": 8.972, "c": 4.9}, "sites": [["Ge", "4c", 0.058, 0.25, 0.102], ["V", "8d", 0.1302, 0.5849, 0.4106], ["O", "4c", 0.2418, 0.25, 0.0528], ["O", "4c", 0.4662, 0.25, 0.7136], ["O", "8d", 0.0048, 0.0909, 0.2871], ["F", "8d", 0.2523, 0.5633, 0.0891]], "relaxed_in": "r²SCAN+U (U = 1 eV on V)", "starting_structure": "a measured one from the Crystallography Open Database"}, "values": {"sites": {"Ge": {"Vzz_1e21_V_per_m2": -2.2, "asymmetry": 0.5, "isotope": "73Ge", "quadrupole_coupling_size_MHz": 10.4, "highest_NQR_line_MHz": 1.7}, "V": {"Vzz_1e21_V_per_m2": -8.89, "asymmetry": 0.38, "Vzz_axis": "at 77° to its shortest bond (to F)", "isotope": "51V", "quadrupole_coupling_size_MHz": 11.2, "highest_NQR_line_MHz": 2.36}, "O1": {"Vzz_1e21_V_per_m2": 10.6, "asymmetry": 0.61, "isotope": "17O", "quadrupole_coupling_size_MHz": 6.59, "highest_NQR_line_MHz": 1.86}, "O2": {"Vzz_1e21_V_per_m2": 8.77, "asymmetry": 0.58, "isotope": "17O", "quadrupole_coupling_size_MHz": 5.43, "highest_NQR_line_MHz": 1.54}, "O3": {"Vzz_1e21_V_per_m2": 8.79, "asymmetry": 0.51, "isotope": "17O", "quadrupole_coupling_size_MHz": 5.44, "highest_NQR_line_MHz": 1.56}, "F": {"Vzz_1e21_V_per_m2": 8.55, "asymmetry": 0.23}}}, "ground_state": {"method": "r²SCAN+U", "program": "dft", "energy_above_hull_meV_per_atom": 0, "magnetic_order": "antiferromagnetic"}, "notes_on_the_results": {"notes": ["By Löwdin's projections, V's d orbitals hold 3.18 electrons, and dxy + dx²−y² − (dxz + dyz)/2 − dz² is −0.67, with z along the axis of Vzz. These counts move charge from anions to cations, so they compare only between sites with like neighbours, and to about 0.03 electron. A positive imbalance makes Vzz more positive, but uneven p orbitals, which aren't counted, often outweigh it.", "The remaining notes are on the crystal's structure and ground state.", "The electrons with a U may settle in several states, and this is the lowest that a search found in this cell."]}, "run_times": {"this_property": ["r²SCAN+U single point with electric field gradients (36 atoms, 96 k-points, spin-polarised): 1.8 min on 16 vCPUs (AMD EPYC).", "r²SCAN+U single point (36 atoms, 96 k-points, spin-polarised): 2.0 min on 16 vCPUs (AMD EPYC).", "Together these used 60 vCPU-minutes."]}}